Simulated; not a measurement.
{"formula": "BeCdSn2As4", "space_group": "I-4", "property": "refractive index and optical absorption", "method": {"name": "r²SCAN+rVV10 by independent particles, moved to HSE06's gap, without excitons, local fields, phonons or spin–orbit coupling", "program": "dft", "known_error": "In our tests on 54 crystals with direct gaps over 1.2 eV, it missed the refractive index measured below the gap by 3% on average, while Abbe numbers were about a quarter too high, and absorption near the edge was often only half the measured."}, "notes": ["The remaining notes are on the crystal's structure and ground state.", "With spin–orbit coupling a gap in r²SCAN+rVV10 is usually too narrow, so it needn't be nearer the real one than the gap without."], "caution": "Some of these results are doubtful; see the notes after them.", "structure": {"cell": {"a": 5.817, "c": 11.733}, "sites": [["Be", "2a", 0, 0, 0], ["Cd", "2c", 0, 0.5, 0.25], ["Sn", "2b", 0, 0, 0.5], ["Sn", "2d", 0, 0.5, 0.75], ["As", "8g", 0.2238, 0.2248, 0.8854]], "relaxed_in": "r²SCAN+rVV10", "starting_structure": "a calculated one from the Open Quantum Materials Database"}, "values": {"refractive_index_at_long_wavelengths": 3.47, "electronic_permittivity": 12.1, "refractive_index_at_589_nm": 4.18, "refractive_index_at_589_nm_by_polarisation": {"across c": 4.23, "along c": 4.08}, "birefringence_at_long_wavelengths": 0.05, "birefringence_at_589_nm": 0.149, "abbe_number": null, "onset_of_direct_absorption_at_1_per_μm_eV": 0.93, "onset_above_band_gap_eV": 0.09, "onset_of_direct_absorption_at_10_per_μm_eV": 1.92, "direct_absorption_at_589_nm_per_μm": 21, "efficiency_of_an_ideal_solar_cell_0.5_μm_thick_by_direct_absorption_percent": 24.9}, "ground_state": {"method": "r²SCAN+rVV10", "program": "dft", "energy_above_hull_meV_per_atom": 22, "magnetic_order": "none"}, "notes_on_the_results": {"notes": ["Every transition is moved up by 0.35 eV, which makes the least direct gap 0.84 eV, as in HSE06. That is also its band gap.", "The transition across r²SCAN+rVV10's least direct gap, at Γ, is allowed: its Kane energy 2|p|²/m is 7.20 eV, as a mean over polarisations (11 across c and 0.00 along c). That is summed over the 2 transitions within about 0.03 eV of the lowest.", "Some polarisation reaches 1 per μm at 0.89 eV, and at 1.12 eV all of them do, a spread of 0.23 eV. By axis, it is first reached at 0.89 eV across c and 1.12 eV along c.", "Up to 8 eV, the mean ε₂, smoothed, has peaks of 17 at 4.0 eV and 17 at 4.8 eV.", "Light of 589 nm lies above the direct gap, so the index there is the real part of a complex one, which we haven't tested and which can change fast with the wavelength. The mean index doesn't rise from 656 nm to 486, where it is 4.06 and 3.89, so it has no Abbe number.", "Sunlight (AM1.5G) offers 52.6 mA/cm² above the band gap of 0.84 eV, of which a film 500 nm thick on a mirror, with no reflection at its front, absorbs 49.2. With only the radiative loss of a perfect absorber with that gap, a film's efficiency would be 24.9%.", "Spin–orbit coupling, which is left out, narrows the least direct gap by 0.12 eV, and may move the onsets by as much.", "The onsets share the error of HSE06's gap. In our tests on 27 semiconductors to which it gave under 1 eV, HSE06 missed the measured gap by 0.2 eV on average.", "The remaining notes are on the crystal's structure and ground state.", "In r²SCAN+rVV10, a gap as narrow as this crystal's is often half the real one, or less."]}, "run_times": {"this_property": ["HSE06 single point with band energies (8 atoms, 75 k-points, bands at 2 k-points): 19 s on 16 vCPUs (AMD EPYC).", "r²SCAN+rVV10 single point with independent-particle optics, 2 runs (8 atoms, 144 k-points): 30 s (1 k-point for the optics, 11 empty bands) and 5.1 min (37 empty bands) on 4 vCPUs (AMD EPYC).", "Together these used 27 vCPU-minutes."]}}